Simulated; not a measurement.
{"reaction": "SnCl(OiPr)3 → SnCl(OiPr)2 + OiPr", "what": "Loss of OiPr from chlorotriisopropoxotin as a radical, in the gas", "ligands": {"OiPr": "isopropoxo"}, "about": "Each species is calculated as one uncharged molecule in vacuum, in its lowest form found, whatever its form in a real solid, liquid or vapour. Molecules are chosen to fill series, and some have never been made.", "series": ["Loss of OiPr from MCl(OiPr)3 as a radical, in the gas", "Loss of X from SnClX3 as a radical, in the gas", "Loss of OiPr from Sn(OiPr)3Z as a radical, in the gas", "Loss of OiPr from Sn(OiPr)ₙCl₄₋ₙ as a radical, in the gas"], "method": {"program": "The DFT code, in Gaussian basis sets, with all electrons and scalar relativity (X2C).", "structures": "Shapes, conformers and spins were searched with the learned potential OrbMol-v2. The lowest few of each spin were then relaxed in PBE0-D3(BJ), which also gave the harmonic vibrations. That used x2c-TZVPPall on C and H, and the energies' basis on other atoms.", "energies": "Single points on those structures, each with a search for lower electronic states, in x2c-TZVPPall (quadruple zeta from K on) with added diffuse functions, and with no counterpoise correction. Open shells are unrestricted, and so is a singlet where that lowers it. Each species has the spin that is lowest in ωB97M-V, which is the main method. ωB97M(2) is a double hybrid.", "CCSD(T)": "On restricted Hartree–Fock orbitals, in x2c-TZVPPall, plus MP2's change on going to x2c-QZVPPall with added diffuse functions. Hf to Hg instead have cc-pwCVTZ-PP and cc-pwCVQZ-PP, with core potentials. The valence is correlated, with any shells just under it, and the rest is frozen. It isn't extrapolated to a complete basis.", "thermal_terms": "An ideal gas at 1 bar, of rigid rotors with PBE0-D3(BJ)'s unscaled harmonic vibrations. The entropy of modes under about 100 cm⁻¹ is damped by Grimme's formula. Only one conformer counts, so entropies and free energies of floppy molecules are rough. All the methods share these terms, and the spin–orbit shift.", "charges_and_bond_orders": "Intrinsic charges and spin populations come from the DFT code's own form of intrinsic atomic orbitals, and bond orders are Wiberg–Mayer indices in similar orbitals.", "spin_orbit_coupling": "Its shift is that of self-consistent two-component PBE0, in a triple-zeta basis with spin–orbit core potentials on heavy atoms. A light degenerate radical has its first-order lowering instead, and a free F, Cl or Br atom has its hydride's shift plus that lowering (an atom's from the DFT code's built-in PBE atom)."}, "check_against_measurements": "This reaction counts as unchecked, as the check had too few cases like it. On 36 measured main-group bond enthalpies (nearly all to H, halogens or alkyls, and none of them to Ga or In), ωB97M-V is off by a mean of 10 kJ/mol (3.1%), and passes the marks that were set beforehand.", "check_of_the_search": "Of 139 random reactions that were searched again, with 2.5 times the effort and other random starts, 0 of 263 species and 2 of 32 saddles came out over 4 kJ/mol lower. The largest fall in a barrier was 41 kJ/mol (13%). The reaction enthalpies moved by a mean of 0.1 kJ/mol (0.04%). That leaves out 1 whose repeat hadn't ended.", "products_less_reactants": {"enthalpy_at_298_K_kJ_per_mol": {"ωB97M-V": 320.2, "PBE0-D3(BJ)": 298.4, "r²SCAN-D4": 289.9, "ωB97M(2)": 328.9, "CCSD(T)": 332.8}, "agreement": "The 5 values agree on its sign. They span 43 kJ/mol, or 13% of ωB97M-V's.", "its_parts_kJ_per_mol": {"ωB97M-V electronic energy": 331.6, "spin–orbit shift": -0.2, "PBE0-D3(BJ) zero-point energy": -12.7, "heating to 298 K": 1.4}, "PBE0-D3(BJ)_entropy_at_298_K_J_per_mol_K": 212, "ωB97M-V_Gibbs_energy_at_1_bar_kJ_per_mol": {"298 K": 257, "500 K": 212, "700 K": 167}, "D3(BJ)_dispersion's_part_of_PBE0's_value_kJ_per_mol": 21.5}, "the_broken_bond_in_PBE0-D3(BJ)": {"ligand": "OiPr", "distances_Å": {"Sn–O": 1.944}, "bond_order": 0.75, "relaxed_force_constant_N_per_m": 327, "ligand's_intrinsic_charge_e": -0.42, "ligand's_Bader_charge_e": -0.59, "electronic_energy_to_part_the_unrelaxed_fragments_kJ_per_mol": 324, "their_relaxation_afterwards_kJ_per_mol": {"the rest": -10, "the ligand": -6}}, "ceilings_on_the_rate": {"method": "A rough ceiling, as no path was searched: the equilibrium constant, times the rate at which the two products would rejoin if every collision of hard spheres 5 Å across did so, and at most kT/h. A barrier to rejoining, a change of spin or the need to line up makes the real rate lower, perhaps by powers of ten. It's the forward rate alone, in the high-pressure limit, so a small molecule at a reactor's pressure can be far slower, and a surface far faster. The rates aren't checked against measurements, and an error of 10 kJ/mol changes one 8-fold at 300 °C. The methods share their entropies, whose error can be tenfold too, and isn't in the spread.", "200 °C": {"log10_of_the_rate_per_s": {"ωB97M-V": -14.3, "PBE0-D3(BJ)": -11.9, "r²SCAN-D4": -11.0, "ωB97M(2)": -15.3, "CCSD(T)": -15.7}, "spread_across_methods_in_powers_of_ten": 4.7, "in_ωB97M-V": {"set_by": "the products' parting", "ΔH_kJ_per_mol": 319, "log10_of_the_prefactor_of_exp(−ΔH/RT)_per_s": 20.9}}, "300 °C": {"log10_of_the_rate_per_s": {"ωB97M-V": -8.1, "PBE0-D3(BJ)": -6.1, "r²SCAN-D4": -5.4, "ωB97M(2)": -8.9, "CCSD(T)": -9.3}, "spread_across_methods_in_powers_of_ten": 3.9, "in_ωB97M-V": {"set_by": "the products' parting", "ΔH_kJ_per_mol": 318, "log10_of_the_prefactor_of_exp(−ΔH/RT)_per_s": 20.8}}, "400 °C": {"log10_of_the_rate_per_s": {"ωB97M-V": -3.8, "PBE0-D3(BJ)": -2.1, "r²SCAN-D4": -1.4, "ωB97M(2)": -4.4, "CCSD(T)": -4.7}, "spread_across_methods_in_powers_of_ten": 3.3, "in_ωB97M-V": {"set_by": "the products' parting", "ΔH_kJ_per_mol": 317, "log10_of_the_prefactor_of_exp(−ΔH/RT)_per_s": 20.8}}}, "species": [{"species": "SnCl(OiPr)3", "name": "chlorotriisopropoxotin", "formula": "C9H21ClO3Sn", "spin": "singlet", "starts_relaxed": {"by the learned potential": 56, "by DFT, until clearly higher": 2}, "in_PBE0-D3(BJ)": {"bonds_to_the_centre": [{"ligand": "Cl", "count": 1, "distances_Å": {"Sn–Cl": 2.326}, "bond_order": 0.78, "relaxed_force_constant_N_per_m": 212, "ligand's_intrinsic_charge_e": -0.39}, {"ligand": "OiPr", "count": 3, "distances_Å": {"Sn–O": 1.94}, "bond_order": 0.76, "relaxed_force_constant_N_per_m": 333, "ligand's_intrinsic_charge_e": -0.42}], "angles_degrees": {"Cl–Sn–O": [107, 109, 111], "O–Sn–O": [109, 110]}, "centre's_charge_e": {"intrinsic": 1.66, "Bader": 2.36}, "dipole_moment_D": 1.02, "highest_filled_level_eV": -7.89, "orbital_gap_eV": 6.41, "zero_point_energy_kJ_per_mol": 775.7, "entropy_at_298_K_J_per_mol_K": 614, "strongest_harmonic_infrared_bands_[cm⁻¹,km/mol]": [[995, 333], [1148, 162], [1159, 191], [1196, 107], [3136, 120]], "atoms_Å": "Sn 0.000 0.000 0.000; Cl 1.769 0.424 -1.449; C 1.714 1.673 2.234; C 0.219 1.914 2.258; C -0.468 1.157 3.376; O -0.385 1.614 1.004; H 2.176 2.006 3.165; H 2.182 2.208 1.406; H 1.929 0.603 2.131; H 0.040 2.988 2.391; H -0.295 0.083 3.269; H -0.082 1.471 4.349; H -1.542 1.342 3.355; C -2.988 -0.512 -2.946; C -1.794 0.181 -2.326; C -2.034 1.663 -2.120; O -1.538 -0.478 -1.088; H -3.214 -0.084 -3.924; H -2.789 -1.577 -3.070; H -3.864 -0.396 -2.304; H -0.927 0.051 -2.987; H -2.880 1.819 -1.448; H -2.246 2.155 -3.071; H -1.160 2.155 -1.684; C 0.799 -3.180 -0.430; C 0.227 -2.817 0.924; C -1.239 -3.180 1.046; O 0.431 -1.440 1.232; H 1.844 -2.879 -0.506; H 0.233 -2.691 -1.231; H 0.736 -4.257 -0.600; H 0.792 -3.350 1.697; H -1.825 -2.660 0.283; H -1.383 -4.255 0.913; H -1.620 -2.901 2.029"}}, {"species": "SnCl(OiPr)2", "name": "chlorodiisopropoxotin", "formula": "C6H14ClO2Sn", "spin": "doublet", "⟨S²⟩_in_ωB97M-V": 0.757, "starts_relaxed": {"by the learned potential": 32, "by DFT, until clearly higher": 3}, "in_PBE0-D3(BJ)": {"bonds_to_the_centre": [{"ligand": "Cl", "count": 1, "distances_Å": {"Sn–Cl": 2.358}, "bond_order": 0.84, "relaxed_force_constant_N_per_m": 183, "ligand's_intrinsic_charge_e": -0.38}, {"ligand": "OiPr", "count": 1, "distances_Å": {"Sn–O": 1.964}, "bond_order": 0.81, "relaxed_force_constant_N_per_m": 286, "ligand's_intrinsic_charge_e": -0.41}, {"ligand": "OiPr", "count": 1, "distances_Å": {"Sn–O": 1.978}, "bond_order": 0.78, "relaxed_force_constant_N_per_m": 266, "ligand's_intrinsic_charge_e": -0.41}], "angles_degrees": {"Cl–Sn–O": [106], "O–Sn–O": [103]}, "centre's_charge_e": {"intrinsic": 1.2, "Bader": 1.71}, "centre's_intrinsic_spin_population": 0.54, "dipole_moment_D": 2.75, "highest_filled_level_eV": -6.83, "orbital_gap_eV": 2.68, "zero_point_energy_kJ_per_mol": 515.1, "entropy_at_298_K_J_per_mol_K": 526, "strongest_harmonic_infrared_bands_[cm⁻¹,km/mol]": [[984, 162], [1137, 151], [1149, 78], [1375, 64], [3136, 93]], "atoms_Å": "Sn 0.000 0.000 0.000; Cl -1.475 1.818 0.279; C 1.230 -1.405 -3.737; C 0.317 -1.529 -2.536; C -1.068 -2.023 -2.905; O 0.219 -0.237 -1.937; H 2.215 -1.048 -3.437; H 1.345 -2.370 -4.235; H 0.810 -0.693 -4.451; H 0.763 -2.242 -1.829; H -1.010 -3.002 -3.388; H -1.691 -2.116 -2.015; H -1.541 -1.322 -3.596; C -2.662 -2.908 1.601; C -1.780 -1.682 1.725; C -0.899 -1.739 2.958; O -0.998 -1.619 0.542; H -2.048 -3.808 1.535; H -3.318 -2.995 2.469; H -3.279 -2.844 0.704; H -2.421 -0.792 1.787; H -0.230 -2.601 2.904; H -0.289 -0.835 3.046; H -1.502 -1.822 3.864"}}, {"species": "OiPr", "name": "isopropoxyl radical", "formula": "C3H7O", "smiles": "CC(C)[O]", "spin": "doublet", "⟨S²⟩_in_ωB97M-V": 0.754}], "run_times": ["search over shapes, conformers and spins, with the learned potential OrbMol-v2, 3 runs (11 to 35 atoms): 14 to 607 s each on 4 vCPUs (AMD EPYC).", "PBE0-D3(BJ) relaxations and vibrations, in the DFT code, 2 runs (24 to 35 atoms): 486 to 643 s each on 16 vCPUs (AMD EPYC).", "single points in four functionals, with PBE0's charges and bond orders, in the DFT code, 2 runs (24 to 35 atoms): 84 to 200 s each on 16 vCPUs (AMD EPYC).", "PBE0-D3(BJ) relaxations and vibrations, in the DFT code (11 atoms): 35 s on 4 vCPUs (AMD EPYC).", "single points in four functionals, with PBE0's charges and bond orders, in the DFT code (11 atoms): 49 s on 4 vCPUs (AMD EPYC).", "PBE0 single points without and with spin–orbit coupling, in the DFT code (35 atoms): 24 s on 16 vCPUs (AMD EPYC).", "CCSD(T) in a triple-zeta basis, and MP2 in a quadruple-zeta one, in the DFT code (35 atoms): 102 s on one H100.", "PBE0 single points without and with spin–orbit coupling, in the DFT code (24 atoms): 197 s on 8 vCPUs (AMD EPYC).", "CCSD(T) in a triple-zeta basis, and MP2 in a quadruple-zeta one, in the DFT code (24 atoms): 66 s on one H200.", "PBE0 single points without and with spin–orbit coupling, in the DFT code (11 atoms): 33 s on 4 vCPUs (AMD EPYC).", "CCSD(T) in a triple-zeta basis, and MP2 in a quadruple-zeta one, in the DFT code (11 atoms): 95 s on 8 vCPUs (AMD EPYC).", "PBE0-D3(BJ) single points of the two unrelaxed fragments, in the DFT code (24 atoms): 19 s on 8 vCPUs (AMD EPYC)."]}